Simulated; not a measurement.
{"formula": "Ga2TeS2", "space_group": "Cc", "property": "point defect", "of": {"defect": "S vacancy", "site": ["S", "4a", 0.1877, 0.0886, 0.6061]}, "method": {"name": "HSE06 supercell at one k-point, with the atoms held where r²SCAN+rVV10 left them after a search in PBEsol, and corrected for its size", "program": "VASP 6.6.1, with our DFT code for the band gap and the permittivities, and pydefect 0.10.1 for the correction", "known_error": "Seven anion vacancies' levels were 0.5 eV from measured ones on average."}, "notes": ["Charges from +2 to −2 were calculated, in a supercell of 50 atoms whose images lie 10.5 Å apart. There, at one mean-value k-point, away from Γ, VASP relaxed 14 defect structures with PBEsol, and then, with r²SCAN+rVV10, the best at each charge that the defect held. A relaxation stops, often at its first step in the second functional, once it is predicted to gain under 4 meV more in the first or 8 meV in the second, and that gain is counted. One that runs out of steps may have up to 50 meV left. The size correction (after Kumagai and Oba) uses a static permittivity of 9.4 to 14.1 by axis. Of two sites it is on the one that is lowest at a charge of +2, by 0.04 eV in PBEsol. Its other charges were started only there, and on another site its levels may differ.", "Only the nearest neighbours are listed, so longer bonds may be left out.", "The remaining notes are on the crystal's structure and ground state.", "The gap in r²SCAN+rVV10 is typically 20 to 30% too narrow, by our tests.", "With spin–orbit coupling a gap in r²SCAN+rVV10 is usually too narrow, so it needn't be nearer the real one than the gap without."], "caution": "Some of these results are doubtful; see the notes after them.", "structure": {"cell": {"a": 11.956, "b": 6.483, "c": 7.385, "beta": 119.77}, "sites": [["Ga", "4a", 0, 0.0707, 0], ["Ga", "4a", 0.1481, 0.4065, 0.4809], ["Te", "4a", 0.3529, 0.3598, 0.0979], ["S", "4a", 0.0313, 0.4126, 0.1149], ["S", "4a", 0.1877, 0.0886, 0.6061]], "relaxed_in": "r²SCAN+rVV10", "starting_structure": "a calculated one from the Open Quantum Materials Database"}, "values": {"host_band_gap_eV": 2.53, "stable_charges": [2, 0, -2], "further_charges_may_be_stable": true, "transition_levels": [{"charges": "+2/0", "above_valence_band_eV": 0.36, "below_conduction_band_eV": 2.17}, {"charges": "0/-2", "above_valence_band_eV": 1.98, "below_conduction_band_eV": 0.55}]}, "ground_state": {"method": "r²SCAN+rVV10", "program": "our DFT code", "energy_above_hull_meV_per_atom": 58, "magnetic_order": "none"}, "notes_on_the_results": {"notes": ["VASP then ran HSE06 on five of the defect's structures and on the perfect cell, with the atoms held. Those are the states that were stable in r²SCAN or might become so, and the hybrid hasn't tested any other charge. The valence-band top is the perfect cell's highest level, moved by r²SCAN's step from its k-point to the true top, and the gap of 2.5 eV is HSE06's by our DFT code. These values leave out spin–orbit coupling, which narrows the ground state's gap by 0.11 eV.", "As the Fermi level rises through the gap, the defect's charge goes from +2 to 0, then −2. (+2/0) lies 0.36 eV above the valence-band top and 2.17 eV below the conduction-band bottom. It takes more than one electron at once (negative U), and there the charge +1 lies 0.41 eV higher. (0/−2) lies 1.98 eV above the valence-band top and 0.55 eV below the conduction-band bottom. It takes more than one electron at once, but there the charge −1 lies 0.03 eV higher, so near that a negative U isn't shown.", "Counting from the valence-band top, the study from r²SCAN+rVV10's energies, in the same gap, has (+2/0) at 0.24 eV; (0/−1) at 1.89 eV; (−1/−2) at 1.93 eV.", "At a charge of +2, one Ga atom nearby moves 1.0 Å away from the site, and then has 1 S at 2.20 Å and 2 Te at 2.55 Å, while one other Ga atom moves 0.7 Å away from the site. At a charge of 0, its 2 nearest Ga (at first 2.22 Å away) move about 0.4 Å inwards. At a charge of −2, its 2 nearest Ga (at first 2.22 Å away) move about 0.55 Å inwards.", "HSE06 often makes so wide a gap too narrow, by a few tenths of an eV or, in the widest, by over 2 eV, so levels may lie further from one edge or both than is given, and one just inside the true gap may be missed.", "The remaining notes are on the crystal's structure and ground state.", "The crystal lies 58 meV per atom above another structure of this formula, one from the Materials Project in space group I4_1md."]}, "run_times": {"this_property": ["Our DFT code, r²SCAN single point, 2 runs (10 atoms): 8 s (36 k-points) and 23 s (180 k-points) on 4 vCPUs (AMD EPYC).", "Our DFT code, r²SCAN single point with band energies (10 atoms, 36 k-points, bands at 90 k-points): 10 s on 16 vCPUs (AMD EPYC).", "Our DFT code, r²SCAN single point with band energies, 3 runs (10 atoms): from 8 s (36 k-points, bands at 5 k-points) to 23 s (100 k-points, bands at 4 k-points) on 4 vCPUs, summing to 42 s.", "Our DFT code, HSE06 single point with band energies (10 atoms, 36 k-points, bands at 1 k-point): 84 s on 16 vCPUs (Intel Xeon).", "Our DFT code, r²SCAN DFPT Γ-point phonons, permittivity and Born charges with their ground state (10 atoms, 60 k-points, further k-points of its own for the field's response): 44 s on 16 vCPUs (AMD EPYC).", "pydefect, finite-size charge corrections, 19 runs: 2 to 3 s each on 4 vCPUs, summing to 44 s.", "Its runs, timed or not, include those on the perfect crystal, and the semilocal search for the defect's structures."]}}